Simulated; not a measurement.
{"formula": "V2WMo3", "space_group": "Cmmm", "property": "orbital make-up of the electronic states", "method": {"name": "r²SCAN, with Löwdin's projections of the states", "program": "our DFT code", "known_error": "In our tests on 61 crystals, our DFT code and VASP agreed within 0.05 eV on a centre and 1 point on a share nine times in ten, but another choice of orbitals often changes a share by 10 to 60% of itself, and typically moves a centre by 0.1 eV, or by 0.3 for an early metal's d and 0.7 for a metal's p."}, "notes": ["Our DFT code projects the states on free atoms' orbitals, made orthogonal by Löwdin's method, and our own script averages over energy, so counts and shares are approximate.", "A shell's centre is the mean energy of the middle 80% of its filled states, over all its element's atoms, and its marks are the means around their 10% and 90% points. Its count includes its share of the bonds, so a formally empty shell has one too.", "Energies are from the Fermi level, and states are counted down to −17 eV. A shell may have gaps between its marks, so its centre is a mean and needn't be a level. Weight in a distant band can pull a mark far out, and the centre too.", "Densities of states are of both spins, and are converged to about 5%, except beside narrow peaks and in dips. Those at the Fermi level are averaged over about 0.1 eV, so beside a steep edge they take in its tail.", "The rest of the states lies in shells that aren't named, such as most elements' outer s, or in no orbital, as between the atoms. Most metals' empty p shells aren't projected on, so their neighbours' counts and shares take in part of that weight.", "These states are calculated without spin–orbit coupling, which would split W 5d."], "values": {"filled_shells": {"V 3d": {"electrons_per_atom": 3.9, "centre_eV": -1.63, "lower_mark_eV": -3.7, "upper_mark_eV": -0.4}, "W 5d": {"electrons_per_atom": 5.0, "centre_eV": -2.47, "lower_mark_eV": -4.2, "upper_mark_eV": -0.7}, "Mo 4d": {"electrons_per_atom": 5.3, "centre_eV": -2.57, "lower_mark_eV": -4.3, "upper_mark_eV": -0.8}}, "states_at_the_fermi_level_per_eV_per_atom": 0.48, "mean_states_per_eV_per_atom_in_ranges_from_the_fermi_level": {"−1.5 to 0 eV": 1.15, "−0.3 to 0 eV": 0.59, "0 to 0.3 eV": 0.42, "0 to 1.5 eV": 0.66}, "shares_at_the_fermi_level_percent": {"V 3d": 35, "Mo 4d": 34, "W 5d": 9, "the rest": 21}, "states_at_the_fermi_level_per_eV_per_atom_of_its_element": {"V 3d": 0.51, "W 5d": 0.26, "Mo 4d": 0.33}}, "structure": {"cell": {"a": 4.403, "b": 9.296, "c": 4.352}, "sites": [["V", "4i", 0, 0.3338, 0], ["W", "2a", 0, 0, 0], ["Mo", "2c", 0.5, 0, 0.5], ["Mo", "4j", 0, 0.1683, 0.5]], "relaxed_in": "r²SCAN", "starting_structure": "a calculated one from the Alexandria database"}, "ground_state": {"method": "r²SCAN", "program": "our DFT code", "energy_above_hull_meV_per_atom": 21, "magnetic_order": "none"}, "notes_on_the_results": {"notes": ["Within 1.5 eV of the Fermi level the density of states, per eV and atom and averaged over about 0.1 eV, is highest (1.50) at −0.70 eV. It stays above half of that from −2.88 to −0.28 eV, which reaches beyond those 1.5 eV. Within 1.5 eV of the Fermi level it is lowest (0.41) at +0.20 eV."]}, "run_times": {"this_property": ["Our DFT code, r²SCAN single point with density of states (6 atoms, 648 k-points, 4,335-point k-mesh for the density of states): 19 s on 16 vCPUs (AMD EPYC)."]}}